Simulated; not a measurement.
{"formula": "Yb", "space_group": "Fm-3m", "property": "relaxed structure and ground state", "method": {"name": "vdW-DF-cx", "program": "VASP 6.6.1", "in_general": "The crystal is relaxed with density functional theory in VASP, a plane-wave PAW code, using vdW-DF-cx, a nonlocal van der Waals functional, with spin. DFT starts from a learned potential's guess (PET-MAD or PET-OMat) where that lies near the starting structure, and from the starting structure too where the guess goes far. A few collinear magnetic orders are tried wherever a moment survives, and the relaxation keeps the starting symmetry unless such an order lowers it. All this is at 0 K, for perfectly ordered crystals, without zero-point energy, spin–orbit coupling or a Hubbard U. VASP gives the energies, forces and stresses, and our own optimiser moves the atoms and the cell, with the stress corrected for the finite cutoff."}, "notes": ["Yb's 4f electrons are in the valence. Functionals often place such levels poorly, and we haven't tested vdW-DF-cx on them."], "structure": {"cell": {"a": 5.066}, "sites": [["Yb", "4a", 0, 0, 0]], "relaxed_in": "vdW-DF-cx", "starting_structure": "a measured one from the Crystallography Open Database", "before_relaxation": {"space_group": "Fm-3m", "cell": {"a": 5.486}, "sites": [["Yb", "4a", 0, 0, 0]]}}, "values": {"volume_Å3_per_atom": 32.51, "density_g_per_cm3": 8.84, "formation_energy_eV_per_atom": 0.0, "band_gap_eV": 0.0, "magnetic_order": "none"}, "measured": ["Measured at an unlisted temperature: a = 5.486 Å (Spedding et al., Acta Crystallographica, 1956; COD 9010997). The relaxed volume is 21.2% smaller."], "notes_on_the_results": {"notes": ["Relaxed Yb: space group Fm-3m, 1 atom in the primitive cell, 32.51 Å³ per atom, 8.84 g/cm³", "Neighbours: Yb has 12 Yb at 3.58 Å [cuboctahedron].", "Formation energy: 0.000 eV per atom, from fcc Yb (space group Fm-3m).", "Magnetism: no moments. No lower state came from starting with parallel spins.", "Band gap (vdW-DF-cx): none, so it is a metal. The density of states at the Fermi level, averaged over about 0.1 eV, is 0.91 per eV per atom."]}, "run_times": {"this_calculation": ["VASP, vdW-DF-cx single point, 3 runs (1 atom, light settings): from 19 s (11×11×11 k-mesh) to 32 s (11×11×11 k-mesh, spin-polarised) on 16 vCPUs, summing to 71 s.", "The learned potential PET-OMat, finite-difference Hessian to precondition DFT's relaxation, 3 runs (1 atom): 4 s each on 4 vCPUs (AMD EPYC), summing to 12 s.", "VASP, vdW-DF-cx relaxation, 3 runs (1 atom): from 57 s (11×11×11 k-mesh, 4 steps) to 2.5 min (6×6×6 k-mesh, 8 steps) on 16 vCPUs (AMD EPYC), summing to 4.8 min.", "VASP, vdW-DF-cx single point with band energies (1 atom, 11×11×11 k-mesh, bands at 132 k-points): 28 s on 16 vCPUs (AMD EPYC).", "Together these used 1.7 vCPU-hours."]}}